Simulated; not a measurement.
{"formula": "AgFeBr4", "space_group": "P-42c", "property": "band gap", "method": {"name": "HSE06, without phonons or spin–orbit coupling", "program": "dft", "known_error": "In our tests on 44 magnetic insulators of 3d metals, HSE06 missed the measured gap, mostly an edge of absorption, by 0.7 eV on average, and was usually too wide."}, "notes": ["Excitations within a partly filled d shell can absorb light far below this gap.", "The remaining notes are on the crystal's structure and ground state.", "r²SCAN+U+rVV10 can choose the wrong magnetic order, or give one to a crystal that really has none."], "caution": "The crystal's structure or ground state is in some doubt; see the notes after the results.", "structure": {"cell": {"a": 5.794, "c": 11.199}, "sites": [["Ag", "2e", 0, 0, 0], ["Fe", "2b", 0.5, 0, 0.25], ["Br", "8n", 0.2568, 0.2769, 0.6334]], "relaxed_in": "r²SCAN+U+rVV10 (U = 2.5 eV on Fe)", "starting_structure": "a calculated one from the Alexandria database"}, "values": {"band_gap_eV": 2.53, "gap_type": "indirect", "valence_top_at": "M", "conduction_bottom_at": "Γ", "least_direct_gap_eV": 2.62, "least_direct_gap_at": "Z", "sizes_of_the_largest_moments_within_atomic_spheres_μB": {"Fe": 3.93, "Br": 0.13}}, "ground_state": {"method": "r²SCAN+U+rVV10", "program": "dft", "energy_above_hull_meV_per_atom": 40, "band_gap_eV": 1.76, "magnetic_order": "antiferromagnetic"}, "notes_on_the_results": {"notes": ["The remaining notes are on the crystal's structure and ground state.", "Another structure of this formula, one from the Materials Project in space group P2_1/c, lies 15 meV per atom below the crystal."]}, "run_times": {"this_property": ["HSE06 single point with band energies (12 atoms, 18 k-points, bands at 8 k-points, spin-polarised): 67 s on 16 vCPUs (Intel Xeon)."]}}